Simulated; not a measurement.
{"property": "core-level binding energies and their shifts (XPS)", "surface": "hydroxylated hexagonal La₂O₃(0001), with 10.0 OH per nm²", "species": "What this step leaves on the surface.", "step": "Co-reactant's ligand exchange, on hydroxylated hexagonal La₂O₃(0001), with 10.0 OH per nm²: first Ta(NMe₂)₅ binds at O–H and loses NMe₂ as HNMe₂; and in this step H₂O replaces the grafted group's NMe₂ with OH, releasing HNMe₂", "equation": "O–Ta(NMe₂)₄* + H₂O → O–Ta(NMe₂)₃(OH)* + HNMe₂", "notation": "A star marks what is bound to the surface. The atoms before a grafted atom count the surface's hydrogens that its ligands have taken, and it may be bonded to more. NMe₂ is dimethylamido.", "molecules": ["Ta(NMe₂)₅, pentakis(dimethylamido)tantalum (PDMAT)", "H₂O, water", "HNMe₂, dimethylamine"], "structure_from": "r²SCAN+rVV10 in our DFT code relaxed it, after a search with a learned potential. In that functional the step's energy is -1.23 eV, where a negative one is downhill. That doesn't show that the step occurs, and the product may have lower forms.", "series": ["Core levels after a step on several surfaces: first Ta(NMe₂)₅ binds at X–H and loses NMe₂ as HNMe₂; and in this step H₂O replaces the grafted group's NMe₂ with OH, releasing HNMe₂, changing the surface", "Core levels after a step on hydroxylated hexagonal La₂O₃(0001), with 10.0 OH per nm²: first TaL₅ binds at O–H and loses L as HL; and in this step H₂O replaces the grafted group's L with OH, releasing HL, changing the ligand L"], "slab": "The slab was cut from the bulk crystal, with 2 layers of five planes, of which the lowest is held. Water was split on it, at places that were sought with the learned potential PET-MAD and ranked in r²SCAN+rVV10. Its top layer is an oxyhydroxide, with one OH in twelve buried. Its back is bare and relaxed. Here its cell has 61 O, 36 La, 30 H, Ta, 6 C and 3 N in all, on 1.20 nm², which makes 0.83 of the added species per nm². The ending has many forms. This is the lowest that a search found in this cell, and an adsorbate may bring about a lower one. The clean face is metastable, as a rearranged form of a slab of 108 atoms lies about 0.2 eV lower in r²SCAN+rVV10.", "definition": "A binding energy is the energy that takes one electron out of that atom's core shell, with the other electrons relaxed and the nuclei held, as in the main line of an X-ray photoelectron spectrum (XPS). It counts from the clean face's vacuum level, with the substrate's own lines held where they are on the clean face, as spectra are aligned in practice. A measured spectrum counts from the sample's Fermi level, and so lies several eV lower, so it's the distances between the lines here, the substrate's included, that compare with one. A shift is this line less the other, so that a positive one is a higher binding energy. Its initial-state part is the change in the depth of the shell's Kohn–Sham level without a hole, and its final-state part is the rest, which is negative where the hole is better screened. Satellites, multiplets and vibrations are left out.", "method": "Plane-wave PAW DFT in VASP 6.6.1, in r²SCAN, HSE06 and PBEsol, all on that one structure, with a cutoff of 450 eV, real-space projectors, Gaussian smearing of 0.05 eV, the Γ point, and the Coulomb kernel cut off across the vacuum. The PAW files are O, La, H, Ta_pv, C and N_GW. Each energy is the difference of two self-consistent total energies, with and without the hole (ΔSCF). The hole is spherical and has no spin, and the rest of the core is frozen. The runs have no spin. The electron leaves the slab. Our own classical correction turns the thin slab, with a hole in every cell, into a thick solid with one hole. It treats the hole as a charge in a layered dielectric (after Komsa and Pasquarello, Phys. Rev. Lett. 110, 095505, 2013), whose permittivity is the slab's own answer to a field in r²SCAN. With a hole the bands' fillings are held, with few or no empty bands, so VASP's warnings of too few bands and of their order are expected. The energy is minimised until a step gains under 3 meV, or for at most 16 steps (twice, if those still gain over 30), in PBEsol from the ground state's orbitals, and then in each other functional from the last one's. That aims at the state which grows out of the ground state, though where the hole pulls an empty level down, electrons can drift into it. Charges are Bader's, from critic2, and count the hole's own. They're only a rough guide to a shift, since a hole makes its atom's basin swell, and the border between two atoms of one element moves easily. So a species' gain of Bader electrons overstates what the hole draws from the slab, most of all where its atom is bonded to the surface. A bond here is a distance within about 0.4 Å of the sum of two covalent radii.", "scale": "The calculation gives only differences, so each functional is made to match one measured line of each element, which no shift depends on: Ta 4f7/2 at 21.6 eV from the Fermi level in tantalum (as given by the X-Ray Data Booklet), with HSE06 made to match r²SCAN on TaCl5 gas instead; O 1s at 539.9 eV in H2O gas (as given by Ozaki et al., 2016); N 1s at 405.52 eV in NH3 gas (as given by Jana and Herbert, 2023); C 1s at 290.84 eV in CH4 gas (as given by Wang and Chong, 2025). ", "known_errors": "Our lab check was on OH, water and small molecules on oxides, half of them on TiO₂. r²SCAN missed 14 measured shifts between two lines of one element in one sample by 0.30 eV on average, or 11% of their mean size (HSE06 by 0.31 eV and PBEsol by 0.29 eV), and by 1.1 at most, and had the right sign in 14 of the 14 of 0.2 eV or more. It missed 4 distances between lines of unlike elements by 0.34 eV on average, or 0.16% (HSE06 by 0.26 eV and PBEsol by 0.53 eV), and by 0.5 at most. That met our own marks. It had no case like this one, with such a species on this sort of substrate, so these values' errors may be larger. A transition metal's own line in a compound is less sure: r²SCAN missed 6 measured shifts of Ti, Cr, Fe and Co between gases by 0.45 eV on average, or 18% (HSE06 by 0.30 eV). The scale of Ta is set in a metallic crystal, and carries over to other materials less well. On such scales r²SCAN's binding energies of gases were off from measurements by -0.1 to +0.1 eV for Sn, -1.2 to -0.3 eV for Ti, -1.1 to -0.3 eV for Cr, +0.3 to +0.4 eV for Fe and +0.2 to +0.9 eV for Co (at most 0.3%), and no other element was tested. A distance between such a line and another element's has that error too, and shifts between like compounds should be surer. On the molecules by which we chose the PAW files, r²SCAN's shifts differed on average from those of all-electron PySCF, whose whole core relaxes, by 0.19 eV for Ta (6%; 3 molecules; 0.07 eV in the final-state part alone), 0.03 eV for O (2%; 8 molecules; 0.05 eV in the final-state part alone), 0.04 eV for N (1%; 8 molecules; 0.02 eV in the final-state part alone) and 0.05 eV for C (1%; 10 molecules; 0.03 eV in the final-state part alone). In tests on a few insulators and semiconductors, a line moved by 0.03 eV on average and 0.16 at most with the holes twice as far apart, at the same coverage (21 holes, in PBEsol); by 0.03 eV on average and 0.10 at most with a thicker slab (9 holes, in PBEsol); by 0.01 eV on average and 0.08 at most with a finer k-mesh (15 holes, in PBEsol); by 0.03 eV on average and 0.13 at most with a cutoff of 600 eV and exact projectors (9 holes, in r²SCAN). Between our thin slabs of one compound, the distance of the substrate's own lines from each other varies by up to about 0.4 eV (0.7 in SrTiO₃). No shift of a surface species from a free molecule was checked against measurements, and such a one also has the error of the face's vacuum level. The lines are for this coverage, and include the field of the species in the other cells. In three PBEsol tests outside metals, a quarter of the coverage moved a line by 0.14 to 0.37 eV, or 14 to 27% of the species' change to the vacuum level. A line also depends on its structure: bonds 0.02 Å shorter moved one molecule's Hf 4f by 0.22 eV.", "not_calculated": "La's line, which charge transfer splits in two.", "substrate": {"about": "Its own lines are of a hole on one atom near the clean slab's middle, which is only 6 Å under its outermost atoms, moved by their initial-state shifts to the mean of that element's atoms there.", "doubt": "The energy of the hole in O was slow to settle, so such a line, and the shifts from it, are less sure.", "binding_energy_eV": {"O 1s": {"r²SCAN": 532.08, "HSE06": 532.0, "PBEsol": 532.34}}, "standard_deviation_of_those_atoms'_levels_in_r²SCAN_eV": {"O": 0.11}, "electronic_permittivity_in_the_slab's_middle_in_r²SCAN": 4.2, "change_of_the_vacuum_level_from_the_clean_face's_in_r²SCAN_eV": 0.67}, "lines": [{"line": "Ta 4f7/2", "atom": "Ta1", "which_is": "Ta in C6H19N3OTa, bonded to 3 N and O, and to 2 O of the surface", "atoms_like_it_with_itself": 1, "bond_lengths_ang": {"N": [2.06, 2.06, 2.09], "O": [2.09], "surface O": [1.9, 2.11]}, "height_over_the_clean_face's_outermost_heavy_atom_ang": 1.4, "doubt": "Its energy was slow to settle, as La₂O₃'s is without a hole too, and so is a little less sure.", "binding_energy_eV": {"r²SCAN": 28.5, "HSE06": 28.51, "PBEsol": 27.96}, "shifts": [{"from": "free Ta(NMe2)5's Ta bonded to 5 N", "eV": {"r²SCAN": -0.87, "HSE06": -0.83, "PBEsol": -0.94}, "initial-state_part_in_r²SCAN_eV": -0.18, "final-state_part_in_r²SCAN_eV": -0.69}], "in_r²SCAN": {"bader_charge_without_and_with_the_hole_e": [2.77, 2.54], "species'_gain_of_bader_electrons_with_the_hole": 0.39, "correction_for_the_hole's_images_already_included_eV": 3.43}}, {"line": "O 1s", "atom": "O2", "which_is": "O in C6H19N3OTa, bonded to H and Ta, and to 2 La of the surface", "atoms_like_it_with_itself": 1, "bond_lengths_ang": {"H": [0.97], "Ta": [2.09], "surface La": [2.68, 2.71]}, "hydrogen_bonds": ["donated to O, 1.99 Å from the H"], "height_over_the_clean_face's_outermost_heavy_atom_ang": 0.3, "doubt": "Its energy was slow to settle, as La₂O₃'s is without a hole too, and so is a little less sure.", "binding_energy_eV": {"r²SCAN": 534.67, "HSE06": 534.67, "PBEsol": 534.67}, "shifts": [{"from": "the substrate's own line", "eV": {"r²SCAN": 2.58, "HSE06": 2.67, "PBEsol": 2.33}, "initial-state_part_in_r²SCAN_eV": 1.48, "final-state_part_in_r²SCAN_eV": 1.1}, {"from": "free H2O's O bonded to 2 H", "eV": {"r²SCAN": -5.23, "HSE06": -5.23, "PBEsol": -5.23}, "initial-state_part_in_r²SCAN_eV": -1.63, "final-state_part_in_r²SCAN_eV": -3.6}], "in_r²SCAN": {"bader_charge_without_and_with_the_hole_e": [-1.33, -0.85], "species'_gain_of_bader_electrons_with_the_hole": 0.19, "correction_for_the_hole's_images_already_included_eV": 3.26}}, {"line": "N 1s", "atom": "N3", "which_is": "N in C6H19N3OTa, bonded to 2 C and Ta", "atoms_like_it_with_itself": 1, "bond_lengths_ang": {"C": [1.44, 1.45], "Ta": [2.09]}, "height_over_the_clean_face's_outermost_heavy_atom_ang": 2.9, "doubt": "Its energy was slow to settle, as La₂O₃'s is without a hole too, and so is a little less sure.", "binding_energy_eV": {"r²SCAN": 400.87, "HSE06": 400.91, "PBEsol": 401.05}, "shifts": [{"from": "free Ta(NMe2)5's N bonded to 2 C and Ta (the mean of 5 such atoms, at 402.88 eV in r²SCAN, which lie from 402.74 to 403.32)", "eV": {"r²SCAN": -2.01, "HSE06": -2.03, "PBEsol": -2.0}, "initial-state_part_in_r²SCAN_eV": -1.26, "final-state_part_in_r²SCAN_eV": -0.75}], "in_r²SCAN": {"bader_charge_without_and_with_the_hole_e": [-1.26, -1.19], "species'_gain_of_bader_electrons_with_the_hole": 0.21, "correction_for_the_hole's_images_already_included_eV": 3.53}}, {"line": "N 1s", "atom": "N4", "which_is": "N in C6H19N3OTa, bonded to 2 C and Ta", "atoms_like_it_with_itself": 2, "bond_lengths_ang": {"C": [1.45, 1.45], "Ta": [2.06]}, "hydrogen_bonds": ["accepted from O, 1.93 Å from the H"], "height_over_the_clean_face's_outermost_heavy_atom_ang": 2.3, "doubt": "Its energy was slow to settle, as La₂O₃'s is without a hole too, and so is a little less sure.", "binding_energy_eV": {"r²SCAN": 401.37, "HSE06": 401.42, "PBEsol": 401.53}, "shifts": [{"from": "free Ta(NMe2)5's N bonded to 2 C and Ta (the mean of 5 such atoms, at 402.88 eV in r²SCAN, which lie from 402.74 to 403.32)", "eV": {"r²SCAN": -1.51, "HSE06": -1.52, "PBEsol": -1.53}, "initial-state_part_in_r²SCAN_eV": -0.76, "final-state_part_in_r²SCAN_eV": -0.75}], "in_r²SCAN": {"bader_charge_without_and_with_the_hole_e": [-1.28, -1.21], "species'_gain_of_bader_electrons_with_the_hole": 0.17, "range_of_the_like_atoms'_initial-state_shifts_from_this_one_eV": [0.0, 0.12], "correction_for_the_hole's_images_already_included_eV": 3.45}}, {"line": "C 1s", "atom": "C5", "which_is": "C in C6H19N3OTa, bonded to 3 H and N", "atoms_like_it_with_itself": 6, "bond_lengths_ang": {"H": [1.09, 1.1, 1.1], "N": [1.45]}, "height_over_the_clean_face's_outermost_heavy_atom_ang": 3.4, "doubt": "Its energy was slow to settle, as La₂O₃'s is without a hole too, and so is a little less sure.", "binding_energy_eV": {"r²SCAN": 289.2, "HSE06": 289.22, "PBEsol": 289.17}, "shifts": [{"from": "free Ta(NMe2)5's C bonded to 3 H and N", "eV": {"r²SCAN": -1.47, "HSE06": -1.46, "PBEsol": -1.48}, "initial-state_part_in_r²SCAN_eV": -0.72, "final-state_part_in_r²SCAN_eV": -0.75}], "in_r²SCAN": {"bader_charge_without_and_with_the_hole_e": [0.38, -0.75], "species'_gain_of_bader_electrons_with_the_hole": 0.16, "range_of_the_like_atoms'_initial-state_shifts_from_this_one_eV": [-0.26, 0.24], "correction_for_the_hole's_images_already_included_eV": 3.59}}, {"line": "O 1s", "atom": "O6", "which_is": "surface O bonded to H and La, and to Ta of the species", "atoms_like_it_with_itself": 1, "bond_lengths_ang": {"H": [0.97], "La": [2.49], "species Ta": [2.11]}, "hydrogen_bonds": ["donated to O, 2.09 Å from the H"], "height_over_the_clean_face's_outermost_heavy_atom_ang": 0.3, "doubt": "Its energy was slow to settle, as La₂O₃'s is without a hole too, and so is a little less sure.", "binding_energy_eV": {"r²SCAN": 534.31, "HSE06": 534.29, "PBEsol": 534.31}, "shifts": [{"from": "the substrate's own line", "eV": {"r²SCAN": 2.23, "HSE06": 2.29, "PBEsol": 1.97}, "initial-state_part_in_r²SCAN_eV": 1.1, "final-state_part_in_r²SCAN_eV": 1.13}], "in_r²SCAN": {"bader_charge_without_and_with_the_hole_e": [-1.33, null], "correction_for_the_hole's_images_already_included_eV": 3.26}}, {"line": "O 1s", "atom": "O7", "which_is": "surface O bonded to 2 La, and to Ta of the species", "atoms_like_it_with_itself": 1, "bond_lengths_ang": {"La": [2.51, 2.51], "species Ta": [1.9]}, "height_over_the_clean_face's_outermost_heavy_atom_ang": 0.0, "doubt": "Its energy was slow to settle, as La₂O₃'s is without a hole too, and so is a little less sure.", "binding_energy_eV": {"r²SCAN": 532.78, "HSE06": 532.75, "PBEsol": 532.93}, "shifts": [{"from": "the substrate's own line", "eV": {"r²SCAN": 0.7, "HSE06": 0.74, "PBEsol": 0.6}, "initial-state_part_in_r²SCAN_eV": 0.54, "final-state_part_in_r²SCAN_eV": 0.16}], "in_r²SCAN": {"bader_charge_without_and_with_the_hole_e": [-1.24, -0.78], "correction_for_the_hole's_images_already_included_eV": 3.3}}, {"line": "O 1s", "atom": "O8", "which_is": "surface O bonded to H and 2 La", "atoms_like_it_with_itself": 1, "bond_lengths_ang": {"H": [0.96], "La": [2.49, 2.49]}, "hydrogen_bonds": ["accepted from O, 2.09 Å from the H"], "height_over_the_clean_face's_outermost_heavy_atom_ang": 0.2, "doubt": "Its energy was slow to settle, as La₂O₃'s is without a hole too, and so is a little less sure.", "binding_energy_eV": {"r²SCAN": 534.44, "HSE06": 534.4, "PBEsol": 534.48}, "shifts": [{"from": "the substrate's own line", "eV": {"r²SCAN": 2.36, "HSE06": 2.4, "PBEsol": 2.14}, "initial-state_part_in_r²SCAN_eV": 1.0, "final-state_part_in_r²SCAN_eV": 1.36}], "in_r²SCAN": {"bader_charge_without_and_with_the_hole_e": [-1.37, -0.83], "correction_for_the_hole's_images_already_included_eV": 3.2}}], "agreement_of_the_functionals": {"shifts_whose_sign_they_agree_on": 9, "shifts_whose_sign_they_disagree_on": 0, "their_mean_span": "0.14 eV, or 6% of the shifts' mean size"}, "clean_face's_top_atoms'_binding_energies_in_r²SCAN_eV": ["O bonded to H and 2 La, 0.0 Å deep: 534.17", "O bonded to H and 3 La, 0.3 Å deep: 534.66", "O bonded to 4 La, 2.4 Å deep: 532.16", "O bonded to 6 La, 3.3 Å deep: 531.82", "O bonded to 5 La, 3.2 Å deep: 531.90"], "structure": {"about": "In Å, with z along the outward normal. The atoms with lines are numbered, and the rest of the species and the slab's nearest atoms follow.", "cell_ang": [[11.786, 0.0, 0.0], [-5.893, 10.207, 0.0], [0.0, 0.0, 27.0]], "atoms": ["Ta1 0.00 0.00 0.00", "O2 -0.82 -1.57 -1.11", "N3 0.35 -1.41 1.51", "N4 1.35 1.31 0.85", "C5 -2.42 -0.30 1.98", "O6 1.64 -0.79 -1.07", "O7 -0.50 1.22 -1.37", "O8 2.38 -3.68 -1.20", "C 1.01 2.67 1.19", "C 2.66 0.95 1.35", "H 1.80 3.37 0.87", "H 0.87 2.81 2.27", "H 0.08 2.96 0.70", "H 2.88 -0.09 1.13", "H 2.72 1.09 2.44", "H 3.44 1.58 0.91", "C 0.29 -2.85 1.43", "C 0.59 -1.02 2.88", "H 0.11 -3.18 0.41", "H -0.51 -3.26 2.07", "H 1.23 -3.32 1.79", "H 1.57 -1.38 3.24", "H 0.57 0.07 2.99", "H -0.16 -1.44 3.56", "N -1.75 0.49 0.97", "C -2.46 1.74 0.81", "H -1.95 -1.27 2.09", "H -2.42 0.20 2.96", "H -3.49 -0.45 1.72", "H -2.07 2.29 -0.06", "H -3.55 1.58 0.67", "H -2.37 2.38 1.70", "H -1.75 -1.79 -0.93", "H 2.41 -4.07 -0.32", "H 1.93 -1.68 -0.82", "H 2.01 1.78 -0.90", "O -3.60 -1.60 -1.64", "H -3.44 1.04 -1.25", "H -3.77 -1.31 -0.74", "H -1.60 4.18 -1.19", "H 1.97 4.52 -1.32", "La 2.69 -0.01 -3.18", "La 0.40 -3.41 -2.68", "La 4.08 -3.56 -3.03", "La 0.37 2.84 -3.08", "La -1.63 -0.10 -3.19", "H -1.84 -4.36 -0.67", "H 4.60 1.27 -1.39", "H 4.27 -1.35 -0.91", "O -1.60 -4.51 -1.60", "O 0.51 0.51 -3.94", "O -3.61 1.18 -2.19", "O -1.19 -2.27 -3.89", "O -1.58 4.23 -2.15", "O 2.32 2.07 -1.78", "O 2.17 -2.29 -3.78", "O 4.52 -1.42 -1.84"]}, "run_times": ["the ground state of a slab in VASP, in PBEsol and then r²SCAN and then HSE06, with its answer to a field (137 atoms): 5,145 s on 16 vCPUs (AMD EPYC).", "a core hole of a slab in VASP, in PBEsol and then r²SCAN and then HSE06, 8 runs (137 atoms): 2,372 to 3,316 s each on 16 vCPUs (AMD EPYC, Intel Xeon)."]}